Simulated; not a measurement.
{"formula": "SnNbS2", "space_group": "P-6m2", "property": "orbital make-up of the electronic states", "method": {"name": "r²SCAN, with Löwdin's projections of the states", "program": "our DFT code", "known_error": "In our tests on 61 crystals, our DFT code and VASP agreed within 0.05 eV on a centre and 1 point on a share nine times in ten, but another choice of orbitals often changes a share by 10 to 60% of itself, and typically moves a centre by 0.1 eV, or by 0.3 for an early metal's d and 0.7 for a metal's p."}, "notes": ["Our DFT code projects the states on free atoms' orbitals, made orthogonal by Löwdin's method, and our own script averages over energy, so counts and shares are approximate.", "A shell's centre is the mean energy of the middle 80% of its filled states, over all its element's atoms, and its marks are the means around their 10% and 90% points. Its count includes its share of the bonds, so a formally empty shell has one too.", "Energies are from the Fermi level, and states are counted down to −17 eV. A shell may have gaps between its marks, so its centre is a mean and needn't be a level. Weight in a distant band can pull a mark far out, and the centre too.", "Densities of states are of both spins, and are converged to about 5%, except beside narrow peaks and in dips. Those at the Fermi level are averaged over about 0.1 eV, so beside a steep edge they take in its tail.", "The rest of the states lies in shells that aren't named, such as most elements' outer s, or in no orbital, as between the atoms. Most metals' empty p shells aren't projected on, so their neighbours' counts and shares take in part of that weight.", "These states are calculated without spin–orbit coupling, which would split Sn 5p."], "structure": {"cell": {"a": 3.352, "c": 8.339}, "sites": [["Sn", "1a", 0, 0, 0], ["Nb", "1b", 0, 0, 0.5], ["S", "2h", "1/3", "2/3", 0.3133]], "relaxed_in": "r²SCAN", "starting_structure": "a calculated one from the Alexandria database"}, "values": {"filled_shells": {"Sn 5s": {"electrons_per_atom": 1.8, "centre_eV": -6.6, "lower_mark_eV": -9.4, "upper_mark_eV": -2.6}, "Sn 5p": {"electrons_per_atom": 1.9, "centre_eV": null, "lower_mark_eV": null, "upper_mark_eV": -0.5}, "Nb 4d": {"electrons_per_atom": 4.1, "centre_eV": null, "lower_mark_eV": null, "upper_mark_eV": -0.4}, "S 3p": {"electrons_per_atom": 4.5, "centre_eV": -3.9, "lower_mark_eV": -6.0, "upper_mark_eV": -2.0}}, "states_at_the_fermi_level_per_eV_per_atom": 0.25, "mean_states_per_eV_per_atom_in_ranges_from_the_fermi_level": {"−1.5 to 0 eV": 0.43, "−0.3 to 0 eV": 0.42, "0 to 0.3 eV": 0.22, "0 to 1.5 eV": 0.31}, "shares_at_the_fermi_level_percent": {"Nb 4d": 44, "Sn 5p": 28, "S 3p": 16, "Sn 5s": 6, "the rest": 5}, "states_at_the_fermi_level_per_eV_per_atom_of_its_element": {"Sn 5s": 0.065, "Sn 5p": 0.29, "Nb 4d": 0.44, "S 3p": 0.081}}, "ground_state": {"method": "r²SCAN", "program": "our DFT code", "energy_above_hull_meV_per_atom": 106, "magnetic_order": "none"}, "notes_on_the_results": {"notes": ["Part of Sn 5p lies far down, among the s bands, which pull its lower mark down to −9.8 eV, and can pull its centre too, which comes out at −3.78 eV, so neither is given as a value.", "Part of Nb 4d lies far down, among the s bands, which pull its lower mark down to −9.2 eV, and can pull its centre too, which comes out at −3.09 eV, so neither is given as a value.", "Within 1.5 eV of the Fermi level the density of states, per eV and atom and averaged over about 0.1 eV, is highest (0.79) at −0.40 eV. It stays above half of that from −0.93 to −0.12 eV. Within 1.5 eV of the Fermi level it is lowest (0.18) at +0.40 eV.", "The remaining notes are on the crystal's structure and ground state.", "Another structure of this formula, a measured one (COD 1524323) in space group P6_3/mmc, lies 106 meV per atom below the crystal."]}, "run_times": {"this_property": ["Our DFT code, r²SCAN single point with density of states (4 atoms, 720 k-points, 4,232-point k-mesh for the density of states): 34 s on 4 vCPUs (Intel Xeon)."]}}